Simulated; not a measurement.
{"formula": "Cs4NaAg3F12", "space_group": "I4/mmm", "property": "band gap", "method": {"name": "HSE06, without phonons or spin–orbit coupling", "program": "dft", "known_error": "We have no test on such magnets, and in our tests on 44 magnetic insulators of 3d metals HSE06 missed the measured gap by 0.7 eV on average."}, "notes": ["The remaining notes are on the crystal's structure and ground state.", "r²SCAN can choose the wrong magnetic order, or give one to a crystal that really has none."], "caution": "The crystal's structure or ground state is in some doubt; see the notes after the results.", "structure": {"cell": {"a": 8.987, "c": 8.669}, "sites": [["Cs", "8f", 0.25, 0.25, 0.25], ["Na", "2a", 0, 0, 0], ["Ag", "2b", 0, 0, 0.5], ["Ag", "4c", 0, 0.5, 0], ["F", "4d", 0, 0.5, 0.25], ["F", "4e", 0, 0, 0.2587], ["F", "8i", 0.2689, 0, 0], ["F", "8j", 0.2637, 0.5, 0]], "relaxed_in": "r²SCAN", "starting_structure": "a calculated one from the Alexandria database"}, "values": {"band_gap_eV": 1.55, "gap_type": null, "least_direct_gap_eV": null, "sizes_of_the_largest_moments_within_atomic_spheres_μB": {"Ag": 0.94, "F": 0.16}}, "ground_state": {"method": "r²SCAN", "program": "dft", "energy_above_hull_meV_per_atom": 0, "band_gap_eV": 0.44, "magnetic_order": "antiferromagnetic"}, "notes_on_the_results": {"notes": ["Whether the gap is direct is left open, since the calculated cell, of 40 atoms, is nearly 8 copies of a smaller one, whose bands it folds together.", "The remaining notes are on the crystal's structure and ground state.", "The crystal's relaxation began in space group Im-3m with 20 atoms in the primitive cell, and didn't keep that symmetry.", "Against the structure on which the magnetic orders were first compared, the lowest one's relaxation strains the crystal by up to 2.1% and shifts atoms by up to 0.12 Å."]}, "run_times": {"this_property": ["HSE06 single point with band energies (40 atoms, 8 k-points, bands at 3 k-points, spin-polarised): 58 s on 32 vCPUs (Intel Xeon)."]}}